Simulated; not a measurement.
{"molecule": "Ge(SiH3)3", "what": "The cross section and rate for the ionisation of tris(silyl)germanium by electrons, with its polarisability, in the gas", "formula": "H9GeSi3", "ligands": {"SiH3": "silyl"}, "about": "Each species is calculated as one molecule in vacuum, in its lowest form found. Molecules are chosen to fill series, and some have never been made.", "series": ["The ions of M(SiH3)3, in the gas", "The ions of GeX3, in the gas", "The ions of GeH₃₋ₙ(SiH3)ₙ, in the gas", "The ions of GeMe₃₋ₙ(SiH3)ₙ, in the gas", "The ions of Ge(SiH3)ₙ, in the gas"], "method": {"structure": "The lowest form found of the neutral, a doublet, from starts that the learned potential OrbMol-v2 proposed. It was relaxed in ωB97X-D3(BJ), in PySCF.", "cross_section": "The binary-encounter-Bethe (BEB) model of Kim and Rudd (Phys. Rev. A 50, 3954), a formula with no fitted constant, on the binding and kinetic energies of Hartree–Fock orbitals from PySCF 2.15.1. Those are in def2-TZVP. The level with the largest share (96%) of the orbital that ωB97X-D3(BJ)'s ion lacks is moved to ωB97M-V's vertical ionisation energy, as is any that lies above that, and the others keep Hartree–Fock's energies, which are often too deep. The rates depend strongly on those levels, so they're rougher than the peak. It's the total over all the ions that a collision gives, but leaves out excitation followed by autoionisation. Orbitals of like energies are listed together. Atoms beyond Ne have that basis uncontracted, and SBKJC core potentials, after Huo and Kim (Chem. Phys. Lett. 319, 576). Ionisation from those cores is left out.", "on_G₀W₀'s_levels": "The same sum, on ωB97X-D3(BJ)'s orbitals in that basis, with their binding energies from PySCF's G₀W₀ (density-fitted, by analytic continuation), and with no level moved. Each estimates a band of the photoelectron spectrum, without spin–orbit coupling, though beyond about 20 eV a real band often breaks up into satellites. Levels that DFT puts deeper than 40 eV only keep DFT's energies, and are marked so. A level's make-up is Löwdin's, in the free atoms' orbitals. Each spin has levels of its own, which only roughly stand for the ion's multiplets.", "dipole_and_polarisability": "ωB97M-V without its VV10 term, in PySCF, with all electrons in x2c-TZVPPall and diffuse functions. The polarisability is the electronic part alone, from the dipole in small static fields."}, "checks_against_measurements": ["On 13 measured peak cross sections of main-group molecules (etchants, CO2 and halides of Si, Ga, Ge and Sn), BEB on Hartree–Fock's levels is off by a mean of 1.54 Å² (20.6%), and it misses the limits that were set beforehand (20% in values, 50% in their differences, and 85% of those with the right sign). Its mean signed error is -9.8%, and its largest is 3.71 Å². Its differences between related molecules are 38% off, and 10 of the 11 that are clearly not zero have the right sign. On those 13, BEB on G₀W₀'s levels is off by 22.7%, and misses the limits too. On 7 more (alcohols, oxides of nitrogen and C2H2), which are too few to judge, the two are off by 12.5% and 20.6%, or 16.1% and 19.5% with a rough value for SiMe4.", "The rates, and the cross sections away from the peak, aren't checked.", "On 240 measured photoelectron bands up to 20 eV, of 50 small closed-shell molecules with no metal (matched in order), G₀W₀ is off by a mean of 0.24 eV (1.6%) and at most 1.0 eV, which passes the limit of 3% that was set beforehand. On 58 measured first bands of closed shells, many with heavy atoms, G₀W₀ is off by a mean of 0.15 eV (1.3%) and at most 0.5 eV, which passes the limit of 3% that was set beforehand. Radicals' aren't checked.", "On 16 measured polarisabilities (of hydrides, halides, three metallocenes and OsO4), ωB97M-V is off by a mean of 0.31 Å³ (3.6%), which passes the limit of 6% that was set beforehand, as do its trends. It had no case like this one, so this counts as unchecked."], "vertical_ionisation_energy_eV": {"ωB97M-V": 7.6, "PBE0-D3(BJ)": 7.65, "r²SCAN-D4": 7.76, "B2GP-PLYP-D3(BJ)": 7.61, "CCSD(T)": 7.7}, "Hartree–Fock_orbitals_[binding_eV,kinetic_eV,electrons]": [[8.3, 12.0, 1, "moved to the ionisation energy"], [10.4, 13.7, 4], [13.2, 14.5, 7], [13.5, 13.7, 5], [15.9, 11.1, 1], [16.9, 11.1, 1], [19.6, 8.7, 4], [20.9, 6.8, 1], [21.6, 6.4, 1]], "BEB_cross_section_Å²": {"8 eV": 0.0843, "10 eV": 0.518, "12 eV": 1.5, "15 eV": 3.86, "20 eV": 8.23, "30 eV": 13.9, "50 eV": 17.0, "70 eV": 16.8, "100 eV": 15.4, "200 eV": 11.2, "500 eV": 6.13, "1000 eV": 3.61}, "its_peak": {"eV": 57, "Å²": 17.1}, "BEB_rate_coefficient_for_Maxwellian_electrons_m³_per_s": {"kT = 2 eV": {"value": 8.6e-16, "with_the_methods'_highest_and_lowest_ionisation_energies": [8.1e-16, 8.6e-16]}, "kT = 3 eV": {"value": 5.6e-15, "with_the_methods'_highest_and_lowest_ionisation_energies": [5.4e-15, 5.6e-15]}, "kT = 5 eV": {"value": 3.1e-14, "with_the_methods'_highest_and_lowest_ionisation_energies": [3.1e-14, 3.1e-14]}, "kT = 10 eV": {"value": 1.4e-13, "with_the_methods'_highest_and_lowest_ionisation_energies": [1.4e-13, 1.4e-13]}}, "on_G₀W₀'s_levels": {"G₀W₀_levels_[binding_eV,kinetic_eV,electrons,make-up]": [[7.8, 12.4, 1, "79% Ge 4p"], [9.9, 13.8, 2, "42% Si 3p, 38% Ge 4p"], [10.1, 13.8, 2, "41% Si 3p, 38% Ge 4p"], [12.6, 14.6, 7, "58% H 1s, 39% Si 3p"], [12.8, 13.6, 5, "54% H 1s, 39% Si 3p"], [15.0, 11.1, 1, "31% Si 3p, 30% Ge 4s"], [15.5, 11.1, 1, "32% H 1s, 27% Ge 4s"], [17.9, 8.6, 4, "49% Si 3s, 39% H 1s"], [18.9, 6.5, 2, "40% Si 3s, 31% Ge 4s"]], "BEB_cross_section_Å²": {"8 eV": 0.0349, "10 eV": 0.452, "12 eV": 1.58, "15 eV": 4.55, "20 eV": 9.52, "30 eV": 15.5, "50 eV": 18.6, "70 eV": 18.3, "100 eV": 16.7, "200 eV": 12.0, "500 eV": 6.52, "1000 eV": 3.83}, "its_peak": {"eV": 55, "Å²": 18.7}, "BEB_rate_coefficient_for_Maxwellian_electrons_m³_per_s": {"kT = 2 eV": 9.2e-16, "kT = 3 eV": 6.3e-15, "kT = 5 eV": 3.5e-14, "kT = 10 eV": 1.6e-13}, "agreement": "Its first level, at 7.82 eV, is 3% above ωB97M-V's vertical ionisation energy. Its peak is 9% above that on Hartree–Fock's levels, and its rate at kT = 3 eV is 12% above theirs."}, "in_ωB97M-V": {"dipole_moment_D": 0.03, "mean_polarisability_Å³": 19.5}, "atoms_in_ωB97X-D3(BJ)_Å": "Ge 0.000 0.000 0.000; Si -1.219 -1.098 -1.682; H -0.815 -2.527 -1.744; H -0.975 -0.481 -3.016; H -2.673 -1.013 -1.383; Si -0.725 2.176 0.510; H -0.433 3.118 -0.606; H -0.029 2.663 1.729; H -2.192 2.174 0.752; Si 2.330 -0.293 -0.091; H 2.917 0.411 -1.264; H 2.650 -1.740 -0.200; H 2.950 0.253 1.145", "run_times": ["ωB97X-D3(BJ) relaxations of a neutral species, with its vibrations, and its single points in four functionals and with spin–orbit coupling, and its ions at that structure, its Hartree–Fock orbitals and its dipole in small fields, in PySCF (13 atoms): 801 s on 4 vCPUs (AMD EPYC).", "ωB97X-D3(BJ) single points of a neutral and its cation, with the neutral's Hartree–Fock orbitals and G0W0 levels, in PySCF (13 atoms): 160 s on 4 vCPUs (Intel Xeon)."]}